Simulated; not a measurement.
{"formula": "FeGaO3", "space_group": "Pna2_1", "property": "surface energy and band edges", "of": {"face": "(0 1 1)", "terminations": ["O, with Ga at 0.43 Å beneath it as cut", "O, with Ga at 0.28 Å, O at 0.63 Å and FeO at 0.89 Å beneath it as cut"]}, "method": {"name": "r²SCAN+U (U = 2.5 eV on Fe) on a slab", "program": "dft"}, "notes": ["The cut breaks 12.2 Ga–O (1.97 to 2.03 Å) and 9.2 Fe–O (2.08 to 2.33 Å) bonds per nm², for the two new faces together.", "The slab's two sides differ, so its energy and stress are their means, and any pair of numbers is in the order of the terminations.", "With a U, the d or f electrons at a face may have several states, and no other was sought.", "The slab is bare and stoichiometric. A learned potential (PET-OMat) chose its cut.", "The remaining notes are on the crystal's structure and ground state.", "In our tests on oxides, the gap in r²SCAN with a U missed measured ones by 0.5 eV on average, and was about as often too wide as too narrow.", "r²SCAN+U can choose the wrong magnetic order, or give one to a crystal that really has none."], "caution": "Some of these results are doubtful; see the notes after them.", "structure": {"cell": {"a": 5.088, "b": 8.731, "c": 9.418}, "sites": [["Fe", "4a", 0.1717, 0.0318, 0], ["Fe", "4a", 0.1859, 0.3476, 0.2134], ["Ga", "4a", 0.1733, 0.3472, 0.7957], ["Ga", "4a", 0.1835, 0.6612, 0.9887], ["O", "4a", 0.0124, 0.1693, 0.8563], ["O", "4a", 0.0143, 0.4885, 0.3647], ["O", "4a", 0.0184, 0.8219, 0.872], ["O", "4a", 0.1544, 0.3376, 0.5986], ["O", "4a", 0.159, 0.6685, 0.6239], ["O", "4a", 0.1591, 0.0004, 0.5948]], "relaxed_in": "r²SCAN+U (U = 2.5 eV on Fe)", "starting_structure": "a calculated one from the Materials Project", "slab": {"atoms": 120, "thickness_A": 19.2, "surface_cell": {"a": 5.09, "b": 12.84, "gamma": 90.0}}}, "values": {"mean_surface_energy_J_per_m2": null, "ionisation_energy_eV": null, "electron_affinity_eV": null}, "ground_state": {"method": "r²SCAN+U", "program": "dft", "energy_above_hull_meV_per_atom": 10, "magnetic_order": "ferrimagnetic"}, "notes_on_the_results": {"notes": ["Those differ slightly, which adds to the error of any difference between the runs, and can by itself fail a check.", "As cut, the slab has an electric field inside, from a polar cut or from charge that passes between its sides, and it wasn't relaxed. Another termination of this face needn't have one. Such a field tilts a slab's levels, and makes its energy depend on its thickness. So its figures are unreliable, and none is given as a value.", "The remaining notes are on the crystal's structure and ground state.", "Its opposed Fe moments are equal, as in an antiferromagnet, and it counts as ferrimagnetic only because no symmetry relates their sites."], "on_the_method": {"known_error": "None applies, since it gives no value."}}, "run_times": {"this_property": ["The learned potential PET-OMat, first guess at the structure, which DFT may not use (40 atoms): 10 s on 4 vCPUs (Intel Xeon).", "The learned potential PET-OMat, screening and relaxations of candidate slabs, 8 runs: from 8 s (at most 96 atoms) to 9.1 min (at most 200 atoms, 9 faces) on 16 vCPUs (AMD EPYC), summing to 22 min.", "r²SCAN+U single point, 2 runs (120 atoms, spin-polarised, cell with vacuum): 15 min (8 k-points) and 98 min (55 k-points) on 32 vCPUs.", "r²SCAN+U single point, 26 runs (spin-polarised): from 18 s (40 atoms, 36 k-points) to 24 min (240 atoms, 9 k-points, cell with vacuum) on 16 vCPUs, summing to 2.2 h.", "r²SCAN+U single point, 2 runs (240 atoms, 24 k-points, spin-polarised, cell with vacuum): 43 min to 1.7 h each on 32 vCPUs (Intel Xeon).", "r²SCAN+U relaxation in a fixed cell, 8 runs (spin-polarised, cell with vacuum): from 72 s (80 atoms, 8 k-points, 6 steps) to 11 min (160 atoms, 9 k-points, 7 steps) on 16 vCPUs (AMD EPYC), summing to 42 min.", "r²SCAN+U single point with band energies, 3 runs (spin-polarised, cell with vacuum): from 5.6 min (120 atoms, 12 k-points, bands at 18 k-points) to 11 min (160 atoms, 12 k-points, bands at 14 k-points) on 16 vCPUs (AMD EPYC), summing to 25 min.", "r²SCAN+U single point with band energies (40 atoms, 16 k-points, bands at 1 k-point, spin-polarised): 31 s on 4 vCPUs (AMD EPYC).", "r²SCAN+U single point with band energies (240 atoms, 9 k-points, bands at 14 k-points, spin-polarised, cell with vacuum): 22 min on 32 vCPUs (Intel Xeon).", "HSE06 single point with band energies (40 atoms, 16 k-points, bands at 1 k-point, spin-polarised): 3.1 min on 16 vCPUs (AMD EPYC).", "HSE06 single point, 3 runs (spin-polarised, cell with vacuum): from 5.3 min (80 atoms, 6 k-points) to 12 min (120 atoms, 4 k-points) on 16 vCPUs (AMD EPYC), summing to 29 min.", "HSE06 single point, out of memory (160 atoms, 4 k-points, spin-polarised, cell with vacuum): 97 s on 16 vCPUs (AMD EPYC).", "Together these used 218 vCPU-hours.", "These runs were for 7 cuts of its faces together."]}}